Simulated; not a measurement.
{"formula": "Ni2RuCu", "space_group": "P4/mmm", "property": "orbital make-up of the electronic states", "method": {"name": "r²SCAN, with Löwdin's projections of the states", "program": "our DFT code", "known_error": "In our tests on 61 crystals, our DFT code and VASP agreed within 0.05 eV on a centre and 1 point on a share nine times in ten, but another choice of orbitals often changes a share by 10 to 60% of itself, and typically moves a centre by 0.1 eV, or by 0.3 for an early metal's d and 0.7 for a metal's p."}, "notes": ["Our DFT code projects the states on free atoms' orbitals, made orthogonal by Löwdin's method, and our own script averages over energy, so counts and shares are approximate.", "A shell's centre is the mean energy of the middle 80% of its filled states, over all its element's atoms, and its marks are the means around their 10% and 90% points. Its count includes its share of the bonds, so a formally empty shell has one too.", "Energies are from the Fermi level, and states are counted down to −12 eV. A shell may have gaps between its marks, so its centre is a mean and needn't be a level. Weight in a distant band can pull a mark far out, and the centre too.", "Densities of states are of both spins, and are converged to about 5%, except beside narrow peaks and in dips. Those at the Fermi level are averaged over about 0.1 eV, so beside a steep edge they take in its tail.", "The rest of the states lies in shells that aren't named, such as most elements' outer s, or in no orbital, as between the atoms. Most metals' empty p shells aren't projected on, so their neighbours' counts and shares take in part of that weight."], "caution": "The crystal's structure or ground state is in some doubt; see the notes after the results.", "values": {"filled_shells": {"Ni 3d": {"electrons_per_atom": 8.8, "centre_eV": -2.04, "lower_mark_eV": -4.2, "upper_mark_eV": -0.7}, "Ru 4d": {"electrons_per_atom": 7.3, "centre_eV": -3.42, "lower_mark_eV": -5.7, "upper_mark_eV": -0.6}, "Cu 3d": {"electrons_per_atom": 9.8, "centre_eV": -2.84, "lower_mark_eV": -4.3, "upper_mark_eV": -1.2}}, "states_at_the_fermi_level_per_eV_per_atom": 0.8, "mean_states_per_eV_per_atom_in_ranges_from_the_fermi_level": {"−1.5 to 0 eV": 1.63, "−0.3 to 0 eV": 0.87, "0 to 0.3 eV": 0.97, "0 to 1.5 eV": 0.73}, "shares_at_the_fermi_level_percent": {"Ni 3d": 50, "Ru 4d": 38, "Cu 3d": 5, "the rest": 7}, "states_at_the_fermi_level_per_eV_per_atom_of_its_element": {"Ni 3d": 0.81, "Ru 4d": 1.22, "Cu 3d": 0.15}}, "structure": {"cell": {"a": 2.563, "c": 7.02}, "sites": [["Ni", "2g", 0, 0, 0.2549], ["Ru", "1c", 0.5, 0.5, 0], ["Cu", "1d", 0.5, 0.5, 0.5]], "relaxed_in": "r²SCAN", "starting_structure": "a calculated one from the Alexandria database"}, "ground_state": {"method": "r²SCAN", "program": "our DFT code", "energy_above_hull_meV_per_atom": 101, "magnetic_order": "ferromagnetic", "kind_of_order_is_decided_in_this_method": false}, "notes_on_the_results": {"notes": ["Within 1.5 eV of the Fermi level the density of states, per eV and atom and averaged over about 0.1 eV, is highest (2.19) at −1.20 eV. Within 1.5 eV of the Fermi level it is lowest (0.37) at the upper end of that range.", "The remaining notes are on the crystal's structure and ground state.", "The magnetic order is undecided, since the lowest states are too close to rank with confidence. DFT often gives a metal weak moments that the real one lacks, so this one's may not be real.", "The ground state leaves out spin–orbit coupling, which is strong on Ru, and can change or remove the moments, and with them the order and any gap."]}, "run_times": {"this_property": ["Our DFT code, r²SCAN single point with density of states (4 atoms, 980 k-points, 6,250-point k-mesh for the density of states, spin-polarised): 73 s on 4 vCPUs (Intel Xeon).", "Our DFT code, r²SCAN single point with density of states (4 atoms, 3,528 k-points, 6,250-point k-mesh for the density of states, spin-polarised): 44 s on 16 vCPUs (Intel Xeon).", "Together these used 17 vCPU-minutes."]}}